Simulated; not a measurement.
{"formula": "Pt6Cu5Sn", "space_group": "Cmmm", "property": "optical response and colour of a metal", "method": {"name": "r²SCAN", "program": "dft", "known_error": "In our tests on 21 metals, its reflectance near 633 nm missed the measured one by 4 percentage points in the median, but by 19 to 28 in copper, TiN and AuAl₂, and in an earlier test by 38 in VN."}, "notes": ["The spectrum is that of independent particles, without local fields or spin–orbit coupling. The free electrons' damping isn't calculated, but taken as 0.1 eV. The transitions between bands are smeared by 0.1 eV, and their lifetimes, which would smooth peaks and dips, are left out.", "A reflectance is a flat surface's at normal incidence, and the colour is that of its mirror reflection in daylight. They and ε are means over polarisations. The film is free-standing and has that mean ε, and the sunlight is AM1.5G. The sphere is far smaller than the wavelength, and a value for a range is a mean over photon energy.", "r²SCAN puts the filled d bands of Cu too high, so any transitions from them begin too low, in a true metal by some tenths of an eV.", "The lowest plasmon is taken as the first energy at which ε₁ rises through zero with an ε₂ under 2, or under 5 if that zero is sharp."], "structure": {"cell": {"a": 3.987, "b": 11.906, "c": 7.131}, "sites": [["Pt", "4k", 0, 0, 0.2429], ["Pt", "8n", 0, 0.3315, 0.2421], ["Cu", "2b", 0.5, 0, 0], ["Cu", "4i", 0, 0.166, 0], ["Cu", "4j", 0, 0.1753, 0.5], ["Sn", "2c", 0.5, 0, 0.5]], "relaxed_in": "r²SCAN", "starting_structure": "a guess, made by putting other elements into a known structure and scaling its cell"}, "values": {"unscreened_plasma_energy_of_free_electrons_eV": 6.12, "least_unscreened_plasma_energy_over_polarisations_eV": 5.86, "polarisation_of_plasmon_and_onset": "none, as they are those of the mean ε", "lowest_plasmon_eV": null, "interband_onset_eV": null, "reflectance_percent": {"450 nm": 55, "550 nm": 55, "633 nm": 59, "650 nm": 59}, "permittivity_at_633_nm": {"ε1": -4.7, "ε2": 19}, "interband_ε2": {"0.5 eV": 45, "0.75 eV": 34, "1 eV": 26, "1.25 eV": 21, "1.5 eV": 19, "2 eV": 18, "3 eV": 14, "5 eV": 5.8}, "plasmonic_quality_−ε1/ε2_at_633_nm": 0.25, "colour_CIELAB": {"L*": 79, "a*": 3, "b*": 1, "C*": 3}, "sunlight_absorbed_by_an_opaque_piece_percent": 35, "daylight_through_a_10_nm_film_percent": 25, "width_of_hyperbolic_range_eV": 0.0, "absorption_of_a_small_sphere_in_water_um2_per_um3": {"400 to 700 nm": 16, "700 to 1350 nm": 5.4}, "mean_interband_ε2_from_800_to_2500_nm": 27}, "ground_state": {"method": "r²SCAN", "program": "dft", "energy_above_hull_meV_per_atom": 0, "magnetic_order": "none"}, "notes_on_the_results": {"notes": ["The free electrons' plasma energy is 6.12 eV (6.0 along a, 5.9 along b and 6.4 along c). The mean ε₁ first rises through zero at 5.10 eV, but with an ε₂ of 5.8 that is too damped to count as a plasmon. The mean ε has no plasmon up to 24 eV.", "The mean ε₂ of the transitions between bands is already over 1 at 0.3 eV, the lowest energy that is looked at, so no onset is given.", "At 633 nm, depending on the polarisation, it reflects 56% along a, 56% along b and 63% along c, a contrast of 7 points.", "The absorption of a small sphere of it in water has no strong, clear peak between 0.5 and 5 eV, but rises to 68 μm² per μm³ by 5 eV. The sphere's plasmon needs ε₁ near −3.5 and a small ε₂.", "From 5.03 eV to 5.24 eV, ε₁ is negative for one polarisation and positive for another, and that is the widest of several such stretches. But to count as hyperbolic it has to be larger in size than ε₂ in both, and no such range is 0.05 eV wide. Within that stretch it comes nearest at 5.12 eV, where ε is −0.09 + 6.1i along a, 0.04 + 6.1i along b and 0.08 + 5.0i along c."]}, "run_times": {"this_property": ["r²SCAN single point with independent-particle optics (12 atoms, 384 k-points, 194 bands, k·p interpolation between the k-points): 11 min on 4 vCPUs (Intel Xeon)."]}}